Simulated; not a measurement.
{"formula": "Al4Sb3As", "space_group": "P-43m", "property": "a dopant's or impurity's charge states, levels and formation energy", "of": {"defect": "interstitial Pd"}, "series": ["Guests between the atoms in Al4Sb3As (P-43m)", "Pd between the atoms in different crystals"], "results": {"r²SCAN+rVV10": {"method": {"name": "r²SCAN+rVV10 supercell at one k-point, searched from several starting structures in PBEsol, corrected for its size, and set against HSE06's band edges, with the energies of the states that are stable or nearly so from a larger supercell of 96 atoms at four k-points", "program": "VASP 6.6.1 for the supercells and the alignment of the band edges, and our DFT code for the host's permittivities, gap in HSE06 and competing phases, with our own scripts for the search, the relaxations and the size correction", "known_error": "As it's run here, against 10 measured levels of interstitials (all in Si or Ge), this method was 0.08 eV off on average, or 7% of the gap (18% at worst), where guessing mid-gap is 27% off. Any that it didn't find in the gap (2) count as at its edge. That passed our mark. As it's run here, against 33 measured levels of 4d and 5d metals on a site (21 in Si or Ge), this method was 0.18 eV off on average, or 14% of the gap (35% at worst), and mostly too high, where guessing mid-gap is 26% off. Any that it didn't find in the gap (5) count as at its edge. That passed our mark. The tests of the method as it's run here weren't blind: the calculation, and our rules for which values count, were refined after results on those cases had been seen, though nothing was fitted to them. Formation energies were checked only for 8 interstitial 3d metals in Si, and were 0.43 eV (16%) from measured ones on average, and mostly too low.", "formation_energies": "They are VASP's, all lowered by 0.01 eV, which is our DFT code's difference from it on single points at a charge of 0, each with its own elements. That is because VASP's PAW files here are lighter."}, "values": {"host_band_gap_in_HSE06_eV": 1.42, "stable_charges": [1, 0], "transition_levels": [{"charges": "+1/0", "above_valence_band_eV": 0.24, "below_conduction_band_eV": 1.19}], "formation_energy_with_fermi_level_at_valence_band_top_eV": {"+3": 2.15, "+2": 1.64, "+1": 1.52, "0": 1.76, "-1": 3.58, "-2": 5.36}, "formation_energy_with_fermi_level_in_mid_gap_eV": 1.76, "growth_for_these_energies": {"favours_the_defect": "most", "chemical_potentials_from_elements_at_0_K_eV": {"Pd": -1.36}, "in_equilibrium_with": ["the phases into which the crystal would decompose, in its place", "elemental Sb", "solid AlSb from the Materials Project", "solid PdAl from the Materials Project"]}, "unpaired_electrons": {"+1": 1, "0": 0}, "capture_of_a_carrier": {"check_of_the_relaxation_energy": {"method": "r²SCAN+rVV10 in VASP, on its own structures, corrected for each cell's size", "in_the_first_supercell_at_one_k_point_eV": 0.24, "in_96_atoms_with_four_k_points_eV": 0.18, "note": "If the defect's level is nearly degenerate, those four can hide a real Jahn–Teller distortion, and that cell's value may itself be too low."}, "doubt": "In r²SCAN+rVV10 a larger supercell with four k-points makes the relaxation energy 25% lower. If the defect's level is nearly degenerate, those four can hide a real Jahn–Teller distortion, and that cell's value may itself be too low. Neither cell's value is known to be right. This capture's own is the first cell's, so it and the distance, Huang–Rhys factor, barrier and emission that go with it can't be trusted. The zero-phonon line doesn't depend on it.", "charge_before": 1, "captures": "electron", "zero_phonon_line_eV": 1.19, "relaxation_energy_eV": 0.24, "mean_phonon_energy_meV": null, "huang_rhys_factor": null, "classical_barrier_to_nonradiative_capture_eV": null, "emission_peak_if_radiative_eV": null, "emission_width_at_300_K_eV": null}}, "bader_charges": {"method": "Bader's partition of r²SCAN+rVV10's density in our DFT code, on VASP's structures and spins, in units of e. They are usually much smaller than formal charges.", "by_the_cell's_charge": {"+1": {"guest": -0.43, "nearest_neighbours": [{"element": "Al", "count": 4, "mean_charge": 1.91, "in_the_perfect_crystal": 1.91}, {"element": "Sb", "count": 6, "mean_charge": -1.7, "in_the_perfect_crystal": -1.87}]}, "0": {"guest": -0.95, "nearest_neighbours": [{"element": "Al", "count": 3, "mean_charge": 1.92, "in_the_perfect_crystal": 1.91}, {"element": "Sb", "count": 2, "mean_charge": -1.57, "in_the_perfect_crystal": -1.87}, {"element": "As", "count": 1, "mean_charge": -1.79, "in_the_perfect_crystal": -2.03}]}}}, "second_code": {"method": "Our DFT code repeated the stable states in r²SCAN+rVV10 as single points on VASP's structures and spins, with its own PAW files and its own energies of the elements. It then searched each for a lower electronic state, with the spin free and the atoms held. The structures, the band edges, any change in a larger supercell and any hydrogen-like estimate are taken from the first calculation, so those aren't checked.", "levels_above_valence_band": {"(+1/0)": {"VASP_eV": 0.24, "dft_eV": 0.23, "difference_as_percent_of_the_gap": -0.6}}, "formation_energy_from_the_elements_in_mid_gap": {"VASP_eV": 0.41, "dft_eV": 0.39, "difference_as_percent": -3.0}, "search_by_charge": {"+1": "It found no state more than 0.05 eV lower.", "0": "It found no state more than 0.05 eV lower."}}, "g0w0": {"method": "Our DFT code ran G₀W₀ from r²SCAN, without spin–orbit coupling, on the host's own cell, with a k-mesh of 4×4×4, and on the defect's closed shells, with the supercell's 48 sites and one k-point. A closed shell's quasiparticle gives the level with the atoms held, and our own code corrects that for the cell's size, taking its charge as a point. VASP's energy of the relaxation that follows is added where an electron leaves, and subtracted where one arrives. A level that takes several electrons at once is the mean of its steps. These levels weren't converged in the cell's size or checked against measurements, and a d or f level can depend strongly on the functional from which G₀W₀ starts.", "host's_gap_eV": 1.66, "levels": {"(+1/0)": {"r²SCAN+rVV10's_level_as_percent_of_HSE06's_gap": 17, "G₀W₀'s_level_above_its_valence_band_eV": 0.2, "as_percent_of_its_gap": 12, "steps": [{"from_charge": 0, "to_charge": 1, "G₀W₀'s_level_with_the_atoms_held_eV": -0.24, "r²SCAN+rVV10's_relaxation_energy_eV": 0.43, "change_in_a_larger_supercell_eV": 0.02}]}}}}, "HSE06": {"method": {"name": "HSE06 supercell at one k-point, with the atoms relaxed from where r²SCAN+rVV10 left them after a search in PBEsol, and corrected for its size, with r²SCAN+rVV10's changes of energy in a larger supercell of 96 atoms at four k-points", "program": "Our DFT code, after the semilocal runs in VASP 6.6.1, with our own scripts for the search, the relaxations and the size correction", "known_error": "As it's run here, against 9 measured levels of interstitials (all in Si or Ge), this method was 0.13 eV off on average, or 12% of the gap (28% at worst), where guessing mid-gap is 26% off. Any that it didn't find in the gap (2) count as at its edge. That missed our pass mark, since it lacked over a fifth of the levels. It gave no value for 1 more. As it's run here, against 33 measured levels of 4d and 5d metals on a site (21 in Si or Ge), this method was 0.12 eV off on average, or 10% of the gap (32% at worst), and mostly too high, where guessing mid-gap is 26% off. Any that it didn't find in the gap (6) count as at its edge. That passed our mark. The tests of the method as it's run here weren't blind: the calculation, and our rules for which values count, were refined after results on those cases had been seen, though nothing was fitted to them."}, "values": {"host_band_gap_eV": 1.42, "stable_charges": [1, 0], "transition_levels": [{"charges": "+1/0", "above_valence_band_eV": 0.11, "below_conduction_band_eV": 1.31}]}}, "DD-RSH-CAM": {"method": {"name": "DD-RSH-CAM supercell at one k-point, with the atoms relaxed from where r²SCAN+rVV10 left them after a search in PBEsol, and corrected for its size, with r²SCAN+rVV10's changes of energy in a larger supercell of 96 atoms at four k-points", "program": "Our DFT code, after the semilocal runs in VASP 6.6.1, with our own scripts for the search, the relaxations and the size correction", "known_error": "As it's run here, against 9 measured levels of interstitials (all in Si or Ge), this method was 0.23 eV off on average, or 20% of the gap (54% at worst), and mostly too high, where guessing mid-gap is 26% off. Any that it didn't find in the gap (2) count as at its edge. That missed our pass mark, since it lacked over a fifth of the levels. It gave no value for 1 more. As it's run here, against 31 measured levels of 4d and 5d metals on a site (21 in Si or Ge), this method was 0.17 eV off on average, or 13% of the gap (32% at worst), and mostly too high, where guessing mid-gap is 25% off. Any that it didn't find in the gap (6) count as at its edge. That passed our mark. It gave no value for 2 more. The tests of the method as it's run here weren't blind: the calculation, and our rules for which values count, were refined after results on those cases had been seen, though nothing was fitted to them."}, "values": {"host_band_gap_eV": 1.47, "stable_charges": [1, 0], "transition_levels": [{"charges": "+1/0", "above_valence_band_eV": 0.19, "below_conduction_band_eV": 1.28}], "capture_of_a_carrier": {"check_of_the_relaxation_energy": {"method": "r²SCAN+rVV10 in VASP, on its own structures, corrected for each cell's size", "in_the_first_supercell_at_one_k_point_eV": 0.24, "in_96_atoms_with_four_k_points_eV": 0.18, "note": "If the defect's level is nearly degenerate, those four can hide a real Jahn–Teller distortion, and that cell's value may itself be too low."}, "doubt": "In r²SCAN+rVV10 a larger supercell with four k-points makes the relaxation energy 25% lower. If the defect's level is nearly degenerate, those four can hide a real Jahn–Teller distortion, and that cell's value may itself be too low. Neither cell's value is known to be right. This capture's own is the first cell's, so it and the distance, Huang–Rhys factor, barrier and emission that go with it can't be trusted. The zero-phonon line doesn't depend on it.", "charge_before": 1, "captures": "electron", "zero_phonon_line_eV": 1.28, "relaxation_energy_eV": 0.16, "mean_phonon_energy_meV": null, "huang_rhys_factor": null, "classical_barrier_to_nonradiative_capture_eV": null, "emission_peak_if_radiative_eV": null, "emission_width_at_300_K_eV": null}}}}, "agreement": "The functionals r²SCAN+rVV10, HSE06 and DD-RSH-CAM agree that this defect can turn positive (a donor level), and that it is stable at a charge of +1 and 0. A level counts here however deep it is, and needn't dope the crystal. The one level that can be compared is (+1/0): r²SCAN+rVV10, HSE06 and DD-RSH-CAM put it 17%, 8% and 13% of the way up their gaps, and differ by 9% of the gap. These results aren't independent: the hybrids start from r²SCAN+rVV10's structures and spins, or from each other's, and try no other charge, and r²SCAN+rVV10 takes HSE06's band edges.", "formation_energy_from_the_elements_in_mid_gap": {"about": "The guest comes from its element at 0 K, and any atom that it replaces returns to its own, so no compound limits their chemical potentials. The Fermi level is in the middle of HSE06's gap, and each method has its own lowest charge there. The elements have r²SCAN's structures and magnetic orders in each method, but for weak moments and moves worth under 0.05 eV, and any change that r²SCAN found in a larger supercell is added in each. Unless it's noted otherwise, the r²SCAN and rev-vdW-DF2 values are VASP's, shifted by our DFT code's difference from it on single points in r²SCAN. The HSE06 value comes from the same code and supercells as its levels, with no dispersion forces. The rev-vdW-DF2 value comes from single points in VASP on r²SCAN's structures and spins, at each charge within 0.5 eV of the lowest in r²SCAN. HSE06's and rev-vdW-DF2's formation energies haven't been checked against measurements. HSE06's value rests on elemental Pd, and a hybrid is poorly suited to a metal with partly filled d bands.", "r²SCAN+rVV10": {"program": "VASP, shifted towards our DFT code", "charge": 0, "energy_eV": 0.39}, "HSE06": {"program": "our DFT code", "charge": 0, "energy_eV": -0.04, "by_charge_with_fermi_level_at_valence_band_top_eV": {"+1": -0.15, "0": -0.04}}, "rev-vdW-DF2": {"program": "VASP, shifted towards our DFT code", "charge": 0, "energy_eV": 0.43}, "agreement": {"on_the_sign": "too near zero to tell", "spread_eV": 0.47, "spread_as_percent_of_the_mean_size": 164}}, "explaining_quantities": {"about": "These are for the first supercell, and the charges that came out stable, except those whose energy is only an estimate. Each functional relaxes from the last one's structure, and stops once it's predicted to gain under 8 meV more (16 in r²SCAN, after its first step), so distances may be a few hundredths of an Å off its own minimum, or still the last one's. One k-point can split bonds that should be equal, by as much as 6% for a soft centre in a narrow gap, and so a splitting of that size doesn't show a real distortion. A guest's move off its site may be false too. Orbitals are Kohn–Sham ones at the supercell's one k-point, which misses the band edges, and count from that functional's own valence-band top with no correction for the cell's charge, so they aren't transition levels. The nearest atoms needn't all be bonded.", "host_band_edges_on_r²SCAN+rVV10's_structure_with_the_mean_potentials_aligned": {"r²SCAN+rVV10": {"valence_band_top_eV": 0.0, "conduction_band_bottom_eV": 1.13}, "HSE06": {"valence_band_top_eV": -0.26, "conduction_band_bottom_eV": 1.17}}, "host_static_permittivity_in_r²SCAN_principal_values": [11.3, 11.3, 11.3], "r²SCAN+rVV10": {"moments_and_shares": "within VASP's atomic spheres", "by_charge": {"+1": {"no_atom_moved_in_this_functional": true, "nearest_atoms_Å": {"Al": [2.73, 2.75, 2.75, 2.75], "Sb": [2.97, 2.98, 2.99, 3.01, 3.1, 3.12]}, "largest_move_of_a_host_atom_Å": 0.09, "the_cell's_moment_μB": 1, "moment_on_the_guest_μB": 0.3, "highest_filled_orbital": {"eV": -0.05, "percent_on_the_guest": 45}, "lowest_empty_orbital": {"eV": 0.22, "percent_on_the_guest": 48}}, "0": {"no_atom_moved_in_this_functional": true, "nearest_atoms_Å": {"Al": [2.49, 2.51, 2.54], "As": [2.55], "Sb": [2.67, 2.68]}, "largest_move_of_a_host_atom_Å": 0.17, "the_cell's_moment_μB": 0, "highest_filled_orbital": {"eV": -0.28, "percent_on_the_guest": 28}, "lowest_empty_orbital": {"eV": 1.57, "percent_on_the_guest": 14}}}}, "HSE06": {"moments_and_shares": "Hirshfeld's and Voronoi's, in our DFT code", "by_charge": {"+1": {"no_atom_moved_in_this_functional": true, "nearest_atoms_Å": {"Al": [2.73, 2.74, 2.74, 2.75], "Sb": [2.97, 2.98, 2.99, 3.01, 3.1, 3.12]}, "largest_move_of_a_host_atom_Å": 0.09, "the_cell's_moment_μB": 1, "moment_on_the_guest_μB": 0.32, "highest_filled_orbital": {"eV": -0.19, "percent_on_the_guest": 17}, "lowest_empty_orbital": {"eV": 0.54, "percent_on_the_guest": 29}}, "0": {"nearest_atoms_Å": {"Al": [2.5, 2.51, 2.54], "As": [2.56], "Sb": [2.67, 2.68]}, "largest_move_of_a_host_atom_Å": 0.17, "the_cell's_moment_μB": 0, "highest_filled_orbital": {"eV": -0.33, "percent_on_the_guest": 11}, "lowest_empty_orbital": {"eV": 1.92, "percent_on_the_guest": 4}}}}, "DD-RSH-CAM": {"moments_and_shares": "Hirshfeld's and Voronoi's, in our DFT code", "by_charge": {"+1": {"nearest_atoms_Å": {"Al": [2.74, 2.75, 2.76, 2.76], "Sb": [2.98, 2.98, 2.99, 3.01, 3.11, 3.13]}, "largest_move_of_a_host_atom_Å": 0.11, "the_cell's_moment_μB": 1, "moment_on_the_guest_μB": 0.38, "highest_filled_orbital": {"eV": -0.28, "percent_on_the_guest": 12}, "lowest_empty_orbital": {"eV": 0.78, "percent_on_the_guest": 32}}, "0": {"nearest_atoms_Å": {"Al": [2.49, 2.51, 2.54], "As": [2.56], "Sb": [2.67, 2.68]}, "largest_move_of_a_host_atom_Å": 0.17, "the_cell's_moment_μB": 0, "highest_filled_orbital": {"eV": -0.37, "percent_on_the_guest": 9}, "lowest_empty_orbital": {"eV": 1.97, "percent_on_the_guest": 4}}}}}, "structure": {"host": {"relaxed_in": "r²SCAN+rVV10", "relaxed_by": "our DFT code", "cell": {"a": 6.035}, "sites": [["Al", "4e", 0.2401, 0.2401, 0.2401], ["Sb", "3c", 0, 0.5, 0.5], ["As", "1a", 0, 0, 0]], "starting_structure": "an ordered model of a disordered alloy, made by putting other elements into a structure from the Materials Project or the Crystallography Open Database and relaxing it with the learned potential PET-OMat"}, "defect_in_r²SCAN+rVV10": {"supercell_vectors_Å": [[-6.035, -6.035, 6.035], [-6.035, 6.035, 6.035], [-6.035, 0.0, -12.07]], "the_16_nearest_atoms_from_the_guest_by_charge_Å": {"+1": [["Al", 1.61, 1.57, -1.55], ["Al", -1.63, 1.57, 1.56], ["Al", 1.64, -1.56, 1.56], ["Al", -1.66, -1.56, -1.55], ["Sb", -0.03, 0.0, -2.97], ["Sb", 0.01, 0.0, 2.98], ["Sb", -0.01, -2.99, 0.0], ["Sb", -0.01, 3.01, 0.0], ["Sb", 3.1, 0.01, -0.01], ["Sb", -3.12, 0.01, 0.02], ["Al", 1.57, -1.57, -4.43], ["Al", -1.59, -1.57, 4.44], ["Al", 1.57, -4.45, -1.58], ["Al", -1.62, 1.6, -4.43], ["Al", -1.59, -4.45, 1.59], ["Al", 1.6, 1.6, 4.44]], "0": [["Al", 0.74, -2.29, 0.66], ["Al", 0.73, 0.67, -2.3], ["Al", -2.38, 0.64, 0.63], ["As", 2.28, -0.81, -0.83], ["Sb", -0.87, -0.86, 2.37], ["Sb", -0.87, 2.38, -0.88], ["Al", 3.64, 0.65, 0.66], ["Sb", 2.14, 2.2, 2.19], ["Al", 0.73, 0.65, 3.82], ["Al", 0.72, 3.83, 0.65], ["Al", -2.4, -2.22, -2.23], ["Sb", -0.84, -3.82, -0.81], ["Sb", -0.85, -0.8, -3.84], ["As", -3.87, -0.78, -0.8], ["Al", 3.63, -2.3, -2.31], ["Sb", 2.18, -3.82, 2.24]]}}}, "notes": {"on all the methods": ["Charges from +4 to −2 were calculated, in a supercell of 48 atoms whose images lie 10.5 Å apart. There, at one mean-value k-point, away from Γ, VASP relaxed 144 defect structures with PBEsol, and then, with r²SCAN+rVV10, the best at each charge that the defect held. A relaxation stops, often at its first step in the second functional, once it is predicted to gain under 4 meV more in the first or 8 meV in the second (16 after its first step), and that gain is counted. One that runs out of steps may have up to 50 meV left. The size correction (after Kumagai and Oba) uses a static permittivity of 11.3. Of the structures in PBEsol, 96 began from random places, at charges of +2, +1, 0 and −1. An earlier best structure at each such charge was also relaxed further in PBEsol, towards a tolerance of 0.2 meV. Where PBEsol left other forms near the best there, the lowest few were relaxed in r²SCAN+rVV10 too. Last, ten in PBEsol began from the best structure of a nearby charge. That stage found no clearly lower state that is counted. Since the first supercell's size can decide between close structures, three more of them, at a charge of 0, were relaxed in r²SCAN+rVV10 in a larger one too. No clearly lower state came of that.", "Only its likeliest places and some random ones were calculated, so a lower one may have been missed.", "A guest that takes a host atom's site, and leaves that atom between the others, can count as this defect too, but the search often misses such forms. The values aren't compared with those of the two as separate defects, which may cost less.", "Only the nearest neighbours are listed, so longer bonds may be left out.", "Every value leaves out spin–orbit coupling, which in r²SCAN+rVV10 narrows the host's gap by 0.18 eV (16%).", "The host was relaxed with its symmetry kept. On a coarser k-mesh that both codes took, VASP's gap with the supercell's PAW files differs from our DFT code's in HSE06 by +0.018 eV (+1.3%), and in DD-RSH-CAM by +0.088 eV (+6.0%). The conduction-band bottom is set by our DFT code's gap, so depths below it from VASP's cells would change by as much against VASP's own.", "DD-RSH-CAM's share of exact exchange comes from the electronic permittivity in r²SCAN, and wasn't made self-consistent. Fitted to the screening in the random-phase approximation on r²SCAN's bands, its inverse range is 1.16 Å⁻¹.", "The search can still miss a lower structure. In 91 settled defects of a random sample, twelve further random starting structures at each charge that they held lowered the least energy at some Fermi level by over 0.1 eV in 11, in r²SCAN's first supercell. The median of those falls was 0.4 eV (17% of the gap), and the largest 1.9 eV. Counting unstable charges too, 27 of 424 states fell by over 0.1 eV. This record's search had one more round than was tested there, and how often that still misses a structure wasn't measured.", "To scale any error here, 0.1 eV is 7% of this crystal's gap in HSE06. The tests and other runs of ours that the methods' notes cite mostly used earlier builds of the programs."], "on r²SCAN+rVV10": ["Aligned by the mean electrostatic potential, HSE06's valence-band top lies 0.26 eV below r²SCAN+rVV10's, and its conduction-band bottom 0.04 eV above r²SCAN+rVV10's, whose gap is 1.13 eV with the supercell's settings. Unless it is said below, a deep level stays put while those edges move, so its depth changes by that edge's shift.", "With r²SCAN+rVV10, VASP also relaxed the states that are stable or nearly so in a larger supercell, of 96 atoms whose images lie 14.8 Å apart, and corrected them likewise. That changed their energies by +0.01 eV at +1 and +0.03 eV at 0. In that cell they and the perfect crystal were last relaxed with four k-points in place of one, which by itself changed their energies by up to 0.01 eV. One more state was run in that cell, but at a charge of +2, a carrier that was held in the first cell didn't stay localised there by our test, which can be too strict, so its energy is less sure. The results include those changes, while the structures and the relaxation that follows a capture are the first cell's. Any other charge takes the change of the nearest one that was repeated. Counting from the valence-band top, the first cell alone gave (+1/0) at 0.22 eV.", "No negative state was found to be stable in the gap (though the crossing (0/−1) lies only 0.40 eV inside the conduction band).", "At a charge of +1, with one unpaired electron and 47% of the atoms' spin on one Pd, it has 4 Al at 2.75 Å and 6 Sb at 2.97 to 3.12 Å. At a charge of 0, it has 3 Al at 2.49 to 2.54 Å, 1 As at 2.55 Å and 2 Sb at 2.67 Å.", "At a charge of −2 it or the atoms near it can rearrange, but the best such structure that was found misses being stable by 0.75 eV where it comes nearest: it has 4 Al at 2.44 to 2.49 Å, 1 As at 2.65 Å and 2 Sb at 2.76 Å, and one Al atom has moved 1.0 Å towards it.", "These energies put the crystal 26 meV per atom above its competing phases of other formulas, which is within the functional's error, so it is taken as level with them, which narrows the chemical potentials' range or fixes them. From its element at 0 K, whatever else that would form, it costs 1.36 eV less.", "At a charge of +1 the defect can capture an electron from the conduction-band bottom, which frees 1.19 eV. The atoms then rearrange, by 33.1 amu^½ Å in mass-weighted distance, and give 0.24 eV to phonons. Of that relaxation, 0.02 eV is the correction for the cell's size, mostly for the ions' polarisation beyond it. The motion and its forces are only those within the cell. An atom moves by 1.5 Å or more, even to the nearest copy of the final structure. Any error in HSE06's gap passes into these energies. One pair of parabolas doesn't describe so long a move, so the phonons' energy, the Huang–Rhys factor and the barrier can't be trusted. This isn't the light of a transition within Pd's own d or f shells, which wasn't calculated. In our tests of an earlier version of this method in GaN, emission peaks were 0.15 to 0.9 eV too low, or 4 to 26% of its gap. In r²SCAN+rVV10 a larger supercell with four k-points makes the relaxation energy 25% lower. If the defect's level is nearly degenerate, those four can hide a real Jahn–Teller distortion, and that cell's value may itself be too low. Neither cell's value is known to be right. This capture's own is the first cell's, so it and the distance, Huang–Rhys factor, barrier and emission that go with it can't be trusted. The zero-phonon line doesn't depend on it.", "Where Pd has a partly filled d or f shell, its levels are less sure, since r²SCAN misplaces such a shell.", "These numbers aren't settled, and are only for information. With the Fermi level at the valence-band top, the formation energy came out at 3.43 eV at a charge of +4.", "At a charge of +3, +2 and −1, where it isn't stable, the last carriers may be the band's own, which only so small a cell holds near the defect. The size correction reaches 1.6 eV in the first supercell, so the energy at a charge of +3 is less sure. The level (+1/0) lies inside r²SCAN's own valence band, and would leave the gap if it moved with that edge to HSE06's.", "The chemical potentials rest on energies at 0 K in r²SCAN+rVV10, by our DFT code, of the elements, the host and any competing phases, each relaxed within its symmetry and searched for lower magnetic states in small cells. Those phases were picked from lists of known and predicted crystals by earlier calculations and learned potentials' estimates, so one may have been missed. Unmeasured cells that seem to be only the host with a little of the guest weren't counted."], "on HSE06": ["Our DFT code then relaxed the perfect cell and eight of the defect's structures in HSE06, on the same lattice but without dispersion forces. The perfect cell's atoms moved by up to 0.01 Å, which gained 0.00 eV, and the defect's structures were given the same moves beforehand. The valence-band top and the gap of 1.42 eV are HSE06's by our DFT code for the crystal's own cell, whose atoms were relaxed likewise, but on a k-mesh and with its symmetry kept. That hardly changed the gap.", "At each structure's end our DFT code searched for a lower electronic state, with the net spin free. The atoms were held in that search, so it can miss a state that is lower only once they have moved. For the states that count it found none more than 0.03 eV lower.", "With r²SCAN+rVV10, VASP also relaxed the states that are stable or nearly so in a larger supercell, of 96 atoms whose images lie 14.8 Å apart, and corrected them likewise. That changed their energies by +0.01 eV at +1 and +0.03 eV at 0. In that cell they and the perfect crystal were last relaxed with four k-points in place of one, which by itself changed their energies by up to 0.01 eV. One more state was run in that cell, but at a charge of +2, a carrier that was held in the first cell didn't stay localised there by our test, which can be too strict, so its energy is less sure. HSE06 wasn't run in that cell, and its energies at those charges are given the same changes. Any other charge takes the change of the nearest one that was repeated.", "As the Fermi level rises through the gap, the defect's charge goes from +1 to 0. (+1/0) lies 0.11 eV above the valence-band top and 1.31 eV below the conduction-band bottom. No negative state was found to be stable in the gap (though the crossing (0/−1) lies only 0.40 eV inside the conduction band).", "Counting from the valence-band top, the study from r²SCAN+rVV10's energies, in the same gap, has (+1/0) at 0.24 eV.", "At a charge of +1, with one unpaired electron and 32% of the atoms' spin on one Pd, it has 4 Al at 2.74 Å and 6 Sb at 2.97 to 3.12 Å. At a charge of 0, it has 3 Al at 2.50 to 2.54 Å, 1 As at 2.56 Å and 2 Sb at 2.67 Å.", "The defect's own relaxation in HSE06 gained 0.01 eV at +4, 0.01 eV at +3, 0.01 eV at +2, 0.00 eV at +1, 0.01 eV at 0, 0.01 eV at −1 and 0.01 eV at −2.", "Where Pd has a partly filled d or f shell, its levels are less sure, since its starting structures and spins come from semilocal functionals, and a hybrid too can misplace such a shell.", "The level (+1/0) lies so near the valence-band top that the charge +1 may not be stable."], "on DD-RSH-CAM": ["Our DFT code then relaxed the perfect cell and eight of the defect's structures in DD-RSH-CAM, on the same lattice but without dispersion forces. The perfect cell's atoms hardly moved. The valence-band top and the gap of 1.47 eV are DD-RSH-CAM's by our DFT code for the crystal's own cell, whose atoms were relaxed likewise, but on a k-mesh and with its symmetry kept. That hardly changed the gap. DD-RSH-CAM's share of exact exchange falls from 100% at short range to 10% at long range, which is the inverse of the crystal's electronic permittivity, and is half way between at 0.4 Å.", "At each structure's end our DFT code searched for a lower electronic state, with the net spin free. The atoms were held in that search, so it can miss a state that is lower only once they have moved. For the states that count it found none more than 0.03 eV lower.", "With r²SCAN+rVV10, VASP also relaxed the states that are stable or nearly so in a larger supercell, of 96 atoms whose images lie 14.8 Å apart, and corrected them likewise. That changed their energies by +0.01 eV at +1 and +0.03 eV at 0. In that cell they and the perfect crystal were last relaxed with four k-points in place of one, which by itself changed their energies by up to 0.01 eV. One more state was run in that cell, but at a charge of +2, a carrier that was held in the first cell didn't stay localised there by our test, which can be too strict, so its energy is less sure. DD-RSH-CAM wasn't run in that cell, and its energies at those charges are given the same changes. Any other charge takes the change of the nearest one that was repeated.", "As the Fermi level rises through the gap, the defect's charge goes from +1 to 0. (+1/0) lies 0.19 eV above the valence-band top and 1.28 eV below the conduction-band bottom. No negative state was found to be stable in the gap (though the crossing (0/−1) lies only 0.33 eV inside the conduction band).", "Counting from the valence-band top, the study from r²SCAN+rVV10's energies, in HSE06's gap of 1.4 eV, has (+1/0) at 0.24 eV. That puts (+1/0) 1.19 eV below HSE06's conduction-band bottom.", "At a charge of +1, with one unpaired electron and 37% of the atoms' spin on one Pd, it has 4 Al at 2.75 Å and 6 Sb at 2.98 to 3.13 Å. At a charge of 0, it has 3 Al at 2.49 to 2.54 Å, 1 As at 2.56 Å and 2 Sb at 2.67 Å.", "The defect's own relaxation in DD-RSH-CAM gained 0.01 eV at +4, 0.01 eV at +3, 0.01 eV at +2, 0.01 eV at +1, 0.01 eV at 0, 0.02 eV at −1 and 0.01 eV at −2.", "At a charge of +1 the defect can capture an electron from the conduction-band bottom, which frees 1.28 eV. The atoms then rearrange, by 33.4 amu^½ Å in mass-weighted distance, and give 0.16 eV to phonons. Of that relaxation, 0.02 eV is the correction for the cell's size, mostly for the ions' polarisation beyond it. The motion and its forces are only those within the cell. An atom moves by 1.5 Å or more, even to the nearest copy of the final structure. Any error in DD-RSH-CAM's gap passes into these energies. One pair of parabolas doesn't describe so long a move, so the phonons' energy, the Huang–Rhys factor and the barrier can't be trusted. This isn't the light of a transition within Pd's own d or f shells, which wasn't calculated. This hybrid's light, as it's calculated here, wasn't checked against measurement. In r²SCAN+rVV10 a larger supercell with four k-points makes the relaxation energy 25% lower. If the defect's level is nearly degenerate, those four can hide a real Jahn–Teller distortion, and that cell's value may itself be too low. Neither cell's value is known to be right. This capture's own is the first cell's, so it and the distance, Huang–Rhys factor, barrier and emission that go with it can't be trusted. The zero-phonon line doesn't depend on it.", "Where Pd has a partly filled d or f shell, its levels are less sure, since its starting structures and spins come from semilocal functionals, and a hybrid too can misplace such a shell."]}, "run_times": ["HSE06 single point, with a search for lower states, in our DFT code (48 atoms): 250 s on 8 vCPUs (Intel Xeon).", "HSE06 relaxation, with a search for lower states, in our DFT code, 9 runs (48 to 49 atoms): 195 to 408 s each on 8 vCPUs (AMD EPYC, Intel Xeon).", "HSE06 band edges of the host in our DFT code, 2 runs (8 atoms): 8 to 31 s each on 16 vCPUs (AMD EPYC, Intel Xeon).", "HSE06 relaxation of the host's own cell in our DFT code (8 atoms): 12 s on 8 vCPUs (Intel Xeon).", "DD-RSH-CAM single point, with a search for lower states, in our DFT code, 2 runs (48 to 49 atoms): 211 to 455 s each on 8 vCPUs (Intel Xeon).", "DD-RSH-CAM relaxation, with a search for lower states, in our DFT code, 10 runs (48 to 49 atoms): 156 to 732 s each on 8 vCPUs (AMD EPYC, Intel Xeon).", "DD-RSH-CAM band edges of the host in our DFT code, 2 runs (8 atoms): 14 to 15 s each on 16 vCPUs (AMD EPYC).", "DD-RSH-CAM relaxation of the host's own cell in our DFT code (8 atoms): 22 s on 8 vCPUs (Intel Xeon).", "HSE06 single point of a reference in our DFT code (1 atoms): 12 s on 8 vCPUs (AMD EPYC).", "r²SCAN+rVV10 single point, with a search for lower states, in our DFT code, 3 runs (48 to 49 atoms): 46 to 94 s each on 8 vCPUs (Intel Xeon).", "r²SCAN+rVV10 single point of a reference in our DFT code (1 atoms): 4 s on 8 vCPUs (Intel Xeon).", "G₀W₀ of the host in our DFT code (8 atoms): 25 s on 16 vCPUs (Intel Xeon).", "G₀W₀ of a doped supercell in our DFT code (49 atoms): 41 s on 16 vCPUs (AMD EPYC)."]}